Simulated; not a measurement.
{"reaction": "Mo(NtBu)2(OiPr)2 → Mo(NtBu)2(OH)(OiPr) + propene", "what": "Loss of an alkene from OiPr in bis(tert-butylimido)diisopropoxomolybdenum, in the gas", "ligands": {"NtBu": "tert-butylimido", "OiPr": "isopropoxo", "OH": "hydroxo"}, "about": "Each species is calculated as one uncharged molecule in vacuum, in its lowest form found, whatever its form in a real solid, liquid or vapour. Molecules are chosen to fill series, and some have never been made.", "series": ["Loss of an alkene from X in Mo(NtBu)2X2, in the gas"], "method": {"program": "The DFT code, in Gaussian basis sets, with all electrons and scalar relativity (X2C).", "structures": "Shapes, conformers and spins were searched with the learned potential OrbMol-v2. The lowest few of each spin were then relaxed in PBE0-D3(BJ), which also gave the harmonic vibrations. That used x2c-TZVPPall on C and H, and the energies' basis on other atoms.", "energies": "Single points on those structures, each with a search for lower electronic states, in x2c-TZVPPall (quadruple zeta from K on) with added diffuse functions, and with no counterpoise correction. Open shells are unrestricted, and so is a singlet where that lowers it. Each species has the spin that is lowest in ωB97M-V, which is the main method. ωB97M(2) is a double hybrid.", "thermal_terms": "An ideal gas at 1 bar, of rigid rotors with PBE0-D3(BJ)'s unscaled harmonic vibrations. The entropy of modes under about 100 cm⁻¹ is damped by Grimme's formula. Only one conformer counts, so entropies and free energies of floppy molecules are rough. All the methods share these terms, and the spin–orbit shift.", "charges_and_bond_orders": "Intrinsic charges and spin populations come from the DFT code's own form of intrinsic atomic orbitals, and bond orders are Wiberg–Mayer indices in similar orbitals.", "spin_orbit_coupling": "Its shift is that of self-consistent two-component PBE0, in a triple-zeta basis with spin–orbit core potentials on heavy atoms. A light degenerate radical has its first-order lowering instead, and a free F, Cl or Br atom has its hydride's shift plus that lowering (an atom's from the DFT code's built-in PBE atom)."}, "check_against_measurements": "This kind of step is unchecked, as the check had no such case. On 16 measured enthalpies of reductive elimination (of H2, CH4, SiH4 or a halogen, mostly from groups 13 and 14), ωB97M-V is off by a mean of 11 kJ/mol (3.7%), and passes the marks that were set beforehand.", "check_of_the_search": "Of 139 random reactions that were searched again, with 2.5 times the effort and other random starts, 0 of 263 species and 2 of 32 saddles came out over 4 kJ/mol lower. The largest fall in a barrier was 41 kJ/mol (13%). The reaction enthalpies moved by a mean of 0.1 kJ/mol (0.04%). That leaves out 1 whose repeat hadn't ended.", "products_less_reactants": {"enthalpy_at_298_K_kJ_per_mol": {"ωB97M-V": 71.7, "PBE0-D3(BJ)": 82.1, "r²SCAN-D4": 77.2, "ωB97M(2)": 76.6}, "agreement": "The 4 values agree on its sign. They span 10 kJ/mol, or 15% of ωB97M-V's.", "its_parts_kJ_per_mol": {"ωB97M-V electronic energy": 82.4, "spin–orbit shift": 0.0, "PBE0-D3(BJ) zero-point energy": -12.6, "heating to 298 K": 1.9}, "PBE0-D3(BJ)_entropy_at_298_K_J_per_mol_K": 192, "ωB97M-V_Gibbs_energy_at_1_bar_kJ_per_mol": {"298 K": 14, "500 K": -27, "700 K": -69}, "D3(BJ)_dispersion's_part_of_PBE0's_value_kJ_per_mol": 17.6}, "barrier": {"path": "One step, in the reactant's spin, in which a hydrogen moves from the alkyl group's second carbon to the ligand's donor atom, whose bond to that group breaks. No other mechanism was searched, and one may be faster.", "search": "It's the lowest found in 48 tries with the learned potential OrbMol-v2, refined in PBE0-D3(BJ). Only the potential's own saddle, which lies close by, was followed downhill to both sides.", "check_against_measurements": "This kind of step is unchecked, as the check had no such case. A check on 9 measured activation energies (of β-hydride elimination from alkyls of B, Al and Ga, and of the decay of SiH4, Si2H6 and GeH4) missed its marks, as only 5 gave a saddle in PBE0. With ωB97M-V added for such saddles, 9 of the same cases give one, and ωB97M-V is off by a mean of 10 kJ/mol (6.3%), and most on Si2H6, whose saddle lies under its products. Its changes between like molecules are 83% off, and too few are clear for a verdict.", "from_the_separate_reactants_to_the_saddle_without_tunnelling": {"enthalpy_at_298_K_kJ_per_mol": {"ωB97M-V": 243.8, "PBE0-D3(BJ)": 235.9, "r²SCAN-D4": 217.6, "ωB97M(2)": 243.3}, "agreement": "The 4 values agree on its sign. They span 26 kJ/mol, or 11% of ωB97M-V's.", "its_parts_kJ_per_mol": {"ωB97M-V electronic energy": 264.6, "spin–orbit shift": 0.0, "PBE0-D3(BJ) zero-point energy": -21.4, "heating to 298 K": 0.6}, "PBE0-D3(BJ)_entropy_at_298_K_J_per_mol_K": 10, "ωB97M-V_Gibbs_energy_at_1_bar_kJ_per_mol": {"298 K": 241, "500 K": 239, "700 K": 236}, "D3(BJ)_dispersion's_part_of_PBE0's_value_kJ_per_mol": -1.8}, "saddle_in_PBE0-D3(BJ)": {"imaginary_wavenumber_cm⁻¹": 1529, "breaking": [{"bond": "C–H", "length_Å": 1.276, "order": 0.49}, {"bond": "O–C", "length_Å": 2.122, "order": 0.29}], "forming": [{"bond": "O–H", "length_Å": 1.392, "order": 0.27}], "moving_hydrogen's_intrinsic_charge_e": 0.33, "centre's_intrinsic_charge_e": 1.54, "atoms_Å": "Mo 0.000 0.000 0.000; C -2.787 -0.051 -2.458; C -2.830 0.690 -1.121; C -2.813 2.198 -1.361; C -4.101 0.299 -0.364; N -1.694 0.302 -0.336; H -1.885 0.219 -3.010; H -2.772 -1.129 -2.290; H -3.658 0.197 -3.069; H -1.901 2.487 -1.884; H -2.846 2.737 -0.413; H -3.671 2.506 -1.963; H -4.106 -0.773 -0.166; H -4.990 0.553 -0.946; H -4.155 0.823 0.592; C 0.900 1.700 -3.345; C 1.567 1.869 -1.981; C 1.332 3.282 -1.450; C 3.067 1.601 -2.102; N 1.022 0.933 -1.045; H -0.171 1.888 -3.272; H 1.325 2.395 -4.072; H 1.045 0.683 -3.713; H 0.263 3.474 -1.343; H 1.800 3.399 -0.472; H 1.753 4.025 -2.132; H 3.549 1.703 -1.128; H 3.529 2.305 -2.798; H 3.242 0.587 -2.465; C 1.654 -3.799 -0.680; C 1.226 -2.464 -1.254; C 0.502 -2.614 -2.578; O 0.383 -1.829 -0.318; H 0.781 -4.434 -0.517; H 2.336 -4.312 -1.362; H 2.159 -3.658 0.276; H 2.116 -1.838 -1.408; H -0.399 -3.217 -2.446; H 0.207 -1.636 -2.962; H 1.142 -3.100 -3.318; C -1.767 2.221 2.474; C -0.682 1.613 3.257; C 0.548 2.238 3.517; O 0.304 0.502 1.741; H -2.161 1.509 1.744; H -1.440 3.125 1.962; H -2.578 2.479 3.165; H -0.907 0.678 3.757; H 0.874 1.496 2.531; H 0.653 3.281 3.242; H 1.130 1.896 4.364"}}, "rates": {"method": "Transition-state theory for this one path, with no tunnelling or recrossing. It's capped where the step or its reverse would outrun the collisions of hard spheres 5 Å across. It's the forward rate alone, in the high-pressure limit, so a small molecule at a reactor's pressure can be far slower, and a surface far faster. The rates aren't checked against measurements, and an error of 10 kJ/mol changes one 8-fold at 300 °C. The methods share their entropies, whose error can be tenfold too, and isn't in the spread.", "200 °C": {"log10_of_the_rate_per_s": {"ωB97M-V": -13.4, "PBE0-D3(BJ)": -12.5, "r²SCAN-D4": -10.5, "ωB97M(2)": -13.3}, "spread_across_methods_in_powers_of_ten": 2.9, "in_ωB97M-V": {"set_by": "the saddle", "ΔH_kJ_per_mol": 245, "log10_of_the_prefactor_of_exp(−ΔH/RT)_per_s": 13.6}}, "300 °C": {"log10_of_the_rate_per_s": {"ωB97M-V": -8.6, "PBE0-D3(BJ)": -7.9, "r²SCAN-D4": -6.2, "ωB97M(2)": -8.6}, "spread_across_methods_in_powers_of_ten": 2.4, "in_ωB97M-V": {"set_by": "the saddle", "ΔH_kJ_per_mol": 245, "log10_of_the_prefactor_of_exp(−ΔH/RT)_per_s": 13.7}}, "400 °C": {"log10_of_the_rate_per_s": {"ωB97M-V": -5.2, "PBE0-D3(BJ)": -4.6, "r²SCAN-D4": -3.2, "ωB97M(2)": -5.2}, "spread_across_methods_in_powers_of_ten": 2.0, "in_ωB97M-V": {"set_by": "the saddle", "ΔH_kJ_per_mol": 245, "log10_of_the_prefactor_of_exp(−ΔH/RT)_per_s": 13.8}}}, "species": [{"species": "Mo(NtBu)2(OiPr)2", "name": "bis(tert-butylimido)diisopropoxomolybdenum", "formula": "C14H32MoN2O2", "spin": "singlet", "starts_relaxed": {"by the learned potential": 48, "by DFT, until clearly higher": 2}, "in_PBE0-D3(BJ)": {"bonds_to_the_centre": [{"ligand": "NtBu", "count": 2, "distances_Å": {"Mo–N": 1.73}, "bond_order": 1.83, "relaxed_force_constant_N_per_m": 671, "ligand's_intrinsic_charge_e": -0.39}, {"ligand": "OiPr", "count": 2, "distances_Å": {"Mo–O": 1.887}, "bond_order": 0.81, "relaxed_force_constant_N_per_m": 357, "ligand's_intrinsic_charge_e": -0.39}], "angles_degrees": {"N–Mo–N": [110], "N–Mo–O": [108, 110], "O–Mo–O": [113]}, "centre's_charge_e": {"intrinsic": 1.54, "Bader": 2.45}, "dipole_moment_D": 1.85, "highest_filled_level_eV": -6.44, "orbital_gap_eV": 5.76, "zero_point_energy_kJ_per_mol": 1180.2, "entropy_at_298_K_J_per_mol_K": 716, "strongest_harmonic_infrared_bands_[cm⁻¹,km/mol]": [[638, 229], [1017, 457], [1155, 415], [1279, 391], [3129, 228]], "atoms_Å": "Mo 0.000 0.000 0.000; C -2.896 -0.443 -2.428; C -2.841 0.486 -1.218; C -2.826 1.945 -1.667; C -4.045 0.233 -0.310; N -1.654 0.194 -0.468; H -2.035 -0.275 -3.077; H -2.882 -1.485 -2.106; H -3.806 -0.267 -3.005; H -1.965 2.139 -2.307; H -2.767 2.609 -0.802; H -3.733 2.185 -2.225; H -4.051 -0.803 0.029; H -4.976 0.434 -0.844; H -4.001 0.881 0.567; C 1.237 3.019 -1.962; C 1.531 1.548 -2.248; C 3.041 1.326 -2.346; C 0.856 1.113 -3.546; N 1.040 0.761 -1.155; H 1.700 3.322 -1.022; H 1.628 3.650 -2.763; H 0.162 3.184 -1.882; H 3.527 1.618 -1.414; H 3.258 0.273 -2.531; H 3.462 1.917 -3.162; H 1.051 0.057 -3.740; H 1.234 1.695 -4.389; H -0.223 1.256 -3.483; C 1.670 -3.860 -0.027; C 1.228 -2.642 -0.811; C 0.442 -3.010 -2.053; O 0.435 -1.836 0.035; H 0.800 -4.444 0.281; H 2.317 -4.495 -0.635; H 2.217 -3.561 0.867; H 2.114 -2.065 -1.109; H -0.457 -3.566 -1.778; H 0.138 -2.111 -2.592; H 1.043 -3.629 -2.724; C -0.502 3.102 1.892; C -0.617 1.690 2.430; C -0.214 1.593 3.886; O 0.214 0.826 1.683; H -0.798 3.135 0.842; H 0.530 3.451 1.970; H -1.144 3.785 2.454; H -1.656 1.351 2.320; H 0.820 1.922 4.012; H -0.857 2.221 4.505; H -0.292 0.563 4.236"}}, {"species": "Mo(NtBu)2(OH)(OiPr)", "name": "bis(tert-butylimido)(hydroxo)(isopropoxo)molybdenum", "formula": "C11H26MoN2O2", "spin": "singlet", "starts_relaxed": {"by the learned potential": 72, "by DFT, until clearly higher": 2}, "in_PBE0-D3(BJ)": {"bonds_to_the_centre": [{"ligand": "NtBu", "count": 2, "distances_Å": {"Mo–N": 1.728}, "bond_order": 1.84, "relaxed_force_constant_N_per_m": 672, "ligand's_intrinsic_charge_e": -0.36}, {"ligand": "OH", "count": 1, "distances_Å": {"Mo–O": 1.913}, "bond_order": 0.8, "relaxed_force_constant_N_per_m": 347, "ligand's_intrinsic_charge_e": -0.42}, {"ligand": "OiPr", "count": 1, "distances_Å": {"Mo–O": 1.883}, "bond_order": 0.81, "relaxed_force_constant_N_per_m": 365, "ligand's_intrinsic_charge_e": -0.38}], "angles_degrees": {"N–Mo–N": [111], "N–Mo–O": [107, 108, 109], "O–Mo–O": [113]}, "centre's_charge_e": {"intrinsic": 1.55, "Bader": 2.45}, "dipole_moment_D": 2.2, "highest_filled_level_eV": -6.6, "orbital_gap_eV": 5.85, "zero_point_energy_kJ_per_mol": 958.2, "entropy_at_298_K_J_per_mol_K": 644, "strongest_harmonic_infrared_bands_[cm⁻¹,km/mol]": [[666, 274], [1019, 214], [1156, 196], [1277, 400], [3137, 181]], "atoms_Å": "Mo 0.000 0.000 0.000; C 0.307 3.294 2.372; C -0.204 1.859 2.498; C 0.571 1.121 3.588; C -1.697 1.863 2.813; N 0.029 1.198 1.245; H 1.370 3.298 2.126; H 0.162 3.834 3.310; H -0.230 3.821 1.582; H 0.438 1.618 4.551; H 1.634 1.100 3.348; H 0.220 0.092 3.675; H -2.075 0.843 2.887; H -2.251 2.379 2.027; H -1.887 2.372 3.760; C -1.883 -3.563 0.430; C -1.932 -2.199 1.116; C -3.326 -1.592 0.972; C -1.564 -2.344 2.591; N -0.988 -1.341 0.461; H -2.128 -3.464 -0.628; H -0.884 -3.995 0.512; H -2.596 -4.249 0.892; H -4.075 -2.240 1.434; H -3.576 -1.464 -0.082; H -3.368 -0.614 1.455; H -0.555 -2.745 2.694; H -2.260 -3.019 3.094; H -1.600 -1.376 3.092; O 1.794 -0.603 -0.277; H 1.936 -1.544 -0.388; C -2.858 1.941 -1.349; C -1.396 2.049 -1.734; C -1.209 2.437 -3.185; O -0.758 0.806 -1.524; H -2.956 1.652 -0.300; H -3.353 1.184 -1.960; H -3.368 2.895 -1.494; H -0.912 2.799 -1.094; H -1.679 1.696 -3.836; H -1.663 3.410 -3.383; H -0.149 2.490 -3.433"}}, {"species": "propene", "name": "propene", "formula": "C3H6", "smiles": "C=CC", "spin": "singlet"}], "run_times": ["search over shapes, conformers and spins, with the learned potential OrbMol-v2, 3 runs (9 to 51 atoms): 18 to 1,001 s each on 4 vCPUs (AMD EPYC).", "PBE0-D3(BJ) relaxations and vibrations, in the DFT code (51 atoms): 1,096 s on 32 vCPUs (AMD EPYC).", "single points in four functionals, with PBE0's charges and bond orders, in the DFT code, 2 runs (51 atoms): 316 to 382 s each on 32 vCPUs (AMD EPYC).", "PBE0-D3(BJ) relaxations and vibrations, in the DFT code (42 atoms): 794 s on 16 vCPUs (AMD EPYC).", "single points in four functionals, with PBE0's charges and bond orders, in the DFT code (42 atoms): 371 s on 16 vCPUs (AMD EPYC).", "PBE0-D3(BJ) relaxations and vibrations, in the DFT code (9 atoms): 12 s on 4 vCPUs (AMD EPYC).", "single points in four functionals, with PBE0's charges and bond orders, in the DFT code (9 atoms): 27 s on 4 vCPUs (AMD EPYC).", "PBE0 single points without and with spin–orbit coupling, in the DFT code, 3 runs (42 to 51 atoms): 59 to 73 s each on 16 vCPUs (AMD EPYC).", "PBE0 single points without and with spin–orbit coupling, in the DFT code (9 atoms): 4 s on 4 vCPUs (AMD EPYC).", "search for the saddle point, with the learned potential OrbMol-v2 (51 atoms): 2,919 s on 4 vCPUs (AMD EPYC).", "PBE0-D3(BJ) saddle search and vibrations, in the DFT code (51 atoms): 465 s on 32 vCPUs (AMD EPYC)."]}